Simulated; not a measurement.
{"formula": "CaY2BiO6", "space_group": "R3", "property": "relaxed structure and formation energy", "method": {"name": "r²SCAN", "program": "dft", "known_error": "On oxides and halides in our tests, it missed measured formation enthalpies by 0.07 eV per atom and volumes by 1% on average. Its competing phases and elements may have used any of our builds. Put on one zero, their energies agreed within 0.13 meV per atom in nine of ten, but about one magnetic run in fifty ended in another state."}, "notes": ["A learned potential took the relaxation's first steps, and DFT finished it. No distortion of lower symmetry was looked for, except any that an order of spins or orbitals brings, so the crystal may be unstable against one.", "The values with spin–orbit coupling rest on a further run, with no atom moved and the spins started along c. All the others leave it out. In our tests on four compounds of Pb, formation energies lay 0.12 eV per atom below measured enthalpies on average without the coupling, and 0.03 below with it.", "The hull is built from a list of measured and predicted phases of these elements, in the same method. Most of those were relaxed by a learned potential and then loosely by DFT, which in a few left the potential's cell as it was.", "In our tests the cohesive energies of 22 transition metals missed by 0.4 eV per atom on average, and a compound carries its elements' errors in proportion.", "Without spin–orbit coupling, which lowers free atoms of Tl, Pb, Bi and Po, the cohesive energy is too high.", "A label such as Y1 counts that element's sites, in the structure's order.", "The formation energy is relative to fcc Ca, hcp Y (ferromagnetic in r²SCAN, unlike the real metal; the moments lower that metal by about 40 meV per Y atom), rhombohedral Bi and O₂ molecules.", "Our list of phases has no other structure of this formula, so none was compared.", "Its gap is called direct or indirect in the zone of the magnetic cell, which is twice as large as the crystal's primitive cell and folds its bands.", "r²SCAN can choose the wrong magnetic order, or give one to a crystal that really has none."], "caution": "Some of these results are doubtful; see the notes after them.", "structure": {"cell": {"a": 5.832, "c": 15.132}, "sites": [["Ca", "3a", 0, 0, 0], ["Y", "3a", 0, 0, 0.2194], ["Y", "3a", 0, 0, 0.7198], ["Bi", "3a", 0, 0, 0.5071], ["O", "9b", 0.0399, 0.3679, 0.7813], ["O", "9b", 0.0571, 0.6802, 0.2772]], "relaxed_in": "r²SCAN", "before_relaxation": {"source": "a calculated one from the Alexandria database", "space_group": "R3", "cell": {"a": 5.88, "c": 15.37}, "sites": [["Ca", "3a", 0, 0, 0], ["Y", "3a", 0, 0, 0.2186], ["Y", "3a", 0, 0, 0.7193], ["Bi", "3a", 0, 0, 0.5077], ["O", "9b", 0.0399, 0.3673, 0.781], ["O", "9b", 0.0561, 0.6814, 0.2776]]}}, "values": {"formation_energy_eV_per_atom": -2.869, "energy_above_hull_meV_per_atom": 79, "cohesive_energy_eV_per_atom": 5.83, "band_gap_eV": 0.6, "gap_is_direct": false, "least_direct_gap_eV": 0.63, "density_g_per_cm3": 5.84, "volume_Å3_per_atom": 14.85, "magnetic_order": "antiferromagnetic", "kind_of_order_is_decided_in_this_method": false, "net_moment_μB_per_formula_unit": 0.0, "formation_energy_with_spin_orbit_eV_per_atom": -2.821, "band_gap_with_spin_orbit_eV": 0.6, "dimensions_of_bonding": 3, "is_polar": true, "nearest_neighbours_Å": {"Y–O": 2.23, "Bi–O": 2.27, "Ca–O": 2.32}, "neighbours": {"Ca": "6 O (3 at 2.32 and 3 at 2.45 Å) [CaO₆ octahedron, angles 75 to 107°]", "Y1": "6 O (3 at 2.23 and 3 at 2.34 Å) [YO₆ octahedron, angles 79 to 106°]", "Y2": "6 O (3 at 2.24 and 3 at 2.34 Å) [YO₆ octahedron, angles 75 to 104°]", "Bi": "6 O (3 at 2.27 and 3 at 2.28 Å) [BiO₆ octahedron, angles 78 to 105°]", "O1": "2 Y at 2.24 and 2.34 Å, 1 Bi at 2.27 Å and 1 Ca at 2.45 Å", "O2": "2 Y at 2.23 and 2.34 Å, 1 Bi at 2.28 Å and 1 Ca at 2.32 Å"}, "shortest_distances_of_other_pairs_Å": {"Y–Bi": 3.22, "Ca–Y": 3.32}, "lowest_mixture_of_other_formulas": [{"formula": "Y2O3", "space_group": "Ia-3", "share_of_atoms": 0.425, "formation_energy_eV_per_atom": -3.871, "structure_is_from": "the Materials Project"}, {"formula": "Ca4Bi2O9", "space_group": "P2_1/c", "share_of_atoms": 0.375, "formation_energy_eV_per_atom": -2.258, "structure_is_by_analogy": true}, {"formula": "Y3Bi5O12", "space_group": "I-43m", "share_of_atoms": 0.2, "formation_energy_eV_per_atom": -2.28, "structure_is_by_analogy": true}], "energy_above_that_mixture_meV_per_atom": 79}, "notes_on_the_results": {"notes": ["Through its 6 O, Ca shares a face with 1 Y, edges with 3 Y, and corners with 3 Y and 6 Bi. Through its 6 O, Y1 shares a face with 1 Ca, edges with 3 Bi, and corners with 3 Ca and 6 Y (Y–O–Y 133 to 134°). Through its 6 O, Y2 shares a face with 1 Bi, edges with 3 Ca, and corners with 6 Y (Y–O–Y 133 to 134°) and 3 Bi. Through its 6 O, Bi shares a face with 1 Y, edges with 3 Y, and corners with 6 Ca and 3 Y.", "The magnetic order is undecided, since the lowest states are too close to rank with confidence.", "The gap depends on the order: in r²SCAN and on the same k-points, another state, with a net moment of 1.0 μB per formula unit, has a gap that is 0.35 eV narrower.", "Spin–orbit coupling changes the gap by at most a third, and on average narrows the direct gaps by under a third of the least one, so the bands are taken not to be inverted by it.", "Where a spin is spread over several atoms, as here, the gap in r²SCAN was typically about half of HSE06's in our tests.", "By the formula's charges, its Bi has a partly filled s shell, so in the real crystal those ions may split into two valences, and have no moments. In our tests the lowest forms of BaBiO₃, SrBiO₃ and BiO₂ had two Bi sites and no moments."]}, "run_times": {"relaxation_and_ground_state": ["The learned potential PET-MAD, first guess at the structure, which DFT may not use (10 atoms): 11 s on 4 vCPUs (AMD EPYC).", "r²SCAN single point, 7 runs: from 8 s (10 atoms, 98 k-points, light settings) to 25 s (10 atoms, 98 k-points, spin-polarised, light settings) on 4 vCPUs (AMD EPYC), summing to 1.7 min.", "r²SCAN single point, 10 runs (spin-polarised): from 11 s (10 atoms, 392 k-points) to 21 s (20 atoms, 64 k-points, light settings) on 16 vCPUs (AMD EPYC), summing to 2.5 min.", "r²SCAN relaxation (10 atoms, 5×5×5 k-mesh, spin-polarised, 6 steps): 12 s on 16 vCPUs (AMD EPYC).", "r²SCAN single point with band energies, 3 runs (20 atoms, spin-polarised): from 10 s (49 k-points, bands at 10 k-points) to 46 s (196 k-points, bands at 71 k-points) on 16 vCPUs (AMD EPYC), summing to 94 s.", "r²SCAN+SOC single point with band energies, 2 runs (20 atoms, 49 k-points): 22 s (bands at 10 k-points) and 31 s (with a search for the band edges over many further k-points) on 16 vCPUs (AMD EPYC).", "Together these used 91 vCPU-minutes."]}}